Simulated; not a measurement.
{"formula": "MgS", "space_group": "R3m", "property": "spin–orbit splittings at the band edges", "method": {"name": "r²SCAN with spin–orbit coupling", "program": "dft", "known_error": "In our tests on 11 semiconductors with no atom heavier than tellurium, r²SCAN's split-off energies were typically 5% under the measured ones (in Carrier and Wei, arXiv:cond-mat/0403409), while its gaps are usually too narrow, and its spin splittings have had only one test against measurement (Sakano et al., arXiv:1205.3005)."}, "notes": ["The bands, and so the gap, were made self-consistent with spin–orbit coupling, with no atom moved.", "The remaining notes are on the crystal's structure and ground state.", "The gap in r²SCAN is typically 20 to 30% too narrow, by our tests."], "caution": "Some of these results are doubtful; see the notes after them.", "structure": {"cell": {"a": 4.011, "c": 58.633}, "sites": [["Mg", "3a", 0, 0, 0], ["Mg", "3a", 0, 0, 0.111], ["Mg", "3a", 0, 0, 0.222], ["Mg", "3a", 0, 0, 0.389], ["Mg", "3a", 0, 0, 0.611], ["Mg", "3a", 0, 0, 0.8334], ["S", "3a", 0, 0, 0.0419], ["S", "3a", 0, 0, 0.1529], ["S", "3a", 0, 0, 0.2639], ["S", "3a", 0, 0, 0.4308], ["S", "3a", 0, 0, 0.6529], ["S", "3a", 0, 0, 0.8751]], "relaxed_in": "r²SCAN", "starting_structure": "a calculated one from the Alexandria database"}, "values": {"r²SCAN_gap_without_the_coupling_eV": 4.14, "r²SCAN_gap_with_the_coupling_eV": 4.12, "valence_top_at": "Γ", "conduction_bottom_at": "Γ", "valence_spin_splitting_meV": 0, "valence_spin_splitting_coefficient_α_eV_Å": "under 0.05", "conduction_spin_splitting_meV": 0, "conduction_spin_splitting_coefficient_α_eV_Å": "under 0.05"}, "ground_state": {"method": "r²SCAN", "program": "dft", "energy_above_hull_meV_per_atom": 29, "magnetic_order": "none"}, "notes_on_the_results": {"notes": ["Without the coupling, the valence edge at Γ has three levels within 30 meV. With it, the second pair of levels there lies 22 meV lower than the first, and the third 96 meV lower. The closest fit to one threefold level has a split-off energy of 81 meV. That doesn't count as a value, since without the coupling another level lies only 96 meV beyond them, and may be among those pairs.", "Without the coupling, the conduction edge isn't a threefold level that lies clear of the other bands, so it gets no split-off energy.", "Spins at the valence edge: the band's two branches lie within 1 meV of each other. Near Γ they have no splitting that is linear in k, or one with a coefficient under 0.05 eV Å. The fit gives about 0.016, which is too small to be resolved here.", "Spins at the conduction edge: the band's two branches lie within 1 meV of each other. Near Γ they have no splitting that is linear in k, or one with a coefficient under 0.05 eV Å.", "The remaining notes are on the crystal's structure and ground state.", "The crystal lies 29 meV per atom above another structure of this formula, a measured one (COD 9008672) in space group Fm-3m."]}, "run_times": {"this_property": ["r²SCAN+SOC single point with band energies (12 atoms, 49 k-points, with a search for the band edges over many further k-points): 19 s on 16 vCPUs (AMD EPYC)."]}}